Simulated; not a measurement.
{"formula": "Cr5Rh6Zn", "space_group": "Immm", "property": "electric field gradients and quadrupole couplings", "method": {"name": "r²SCAN", "program": "dft", "known_error": "In our tests on 74 crystals, none a known magnet or with a U, 83 quadrupole couplings lay typically 10% from the measured ones, but small ones can be far off, and in four salts with nearly degenerate d orbitals Fe's Mössbauer splittings were mostly 1.6 to 3 times too large."}, "notes": ["The gradients are for atoms at rest. Vzz is the tensor's principal value of largest size. A coupling is the size of eQVzz/h, for the isotope's tabulated quadrupole moment Q (Stone, IAEA, INDC(NDS)-0833, 2021). A site's number counts its element's sites in the structure's order.", "The gradients are those of the magnetic state, whose order, uneven filling of the orbitals or slight distortion can give a site a gradient or an asymmetry that the structure's symmetry forbids. Where it makes a site's atoms differ, the largest is given. An NQR line leaves out the hyperfine field of that order, which would split it.", "The remaining notes are on the crystal's structure and ground state.", "r²SCAN puts the magnetic metals Cr, Fe and Co too low in energy beside many of their compounds, so one that has been made can seem unstable, most of all where that element is among its competing phases.", "r²SCAN can give a metal moments that are too large, or that the real one lacks, and can choose the wrong order.", "r²SCAN's large moments on Cr made several metals' volumes over 5% too large in our tests."], "caution": "Some of these results are doubtful; see the notes after them.", "structure": {"cell": {"a": 3.883, "b": 7.18, "c": 11.67}, "sites": [["Cr", "2a", 0, 0, 0], ["Cr", "4i", 0, 0, 0.3283], ["Cr", "4j", 0.5, 0, 0.1634], ["Rh", "4h", 0, 0.2435, 0.5], ["Rh", "8l", 0, 0.2527, 0.1662], ["Zn", "2d", 0.5, 0, 0.5]], "relaxed_in": "r²SCAN", "starting_structure": "a calculated one from the Alexandria database"}, "values": {"sites": {"Cr1": {"Vzz_1e21_V_per_m2": -0.87, "asymmetry": 0.61, "isotope": "53Cr", "quadrupole_coupling_size_MHz": 3.15, "highest_NQR_line_MHz": 1.67}, "Cr2": {"Vzz_1e21_V_per_m2": 0.81, "asymmetry": 0.92, "isotope": "53Cr", "quadrupole_coupling_size_MHz": 2.94, "highest_NQR_line_MHz": 1.66}, "Cr3": {"Vzz_1e21_V_per_m2": -1.1, "asymmetry": 0.19, "isotope": "53Cr", "quadrupole_coupling_size_MHz": 3.98, "highest_NQR_line_MHz": 2.0}, "Rh1": {"Vzz_1e21_V_per_m2": 2.85, "asymmetry": 0.8}, "Rh2": {"Vzz_1e21_V_per_m2": 4.14, "asymmetry": 0.27}, "Zn": {"Vzz_1e21_V_per_m2": -1.0, "asymmetry": 0.8, "Vzz_axis": "along b", "isotope": "67Zn", "quadrupole_coupling_size_MHz": 2.96, "highest_NQR_line_MHz": 0.808}}}, "ground_state": {"method": "r²SCAN", "program": "dft", "energy_above_hull_meV_per_atom": 34, "magnetic_order": "antiferromagnetic"}, "notes_on_the_results": {"notes": ["At Cr1, Cr2, Cr3, Rh1 and Rh2, a coarser mesh of k-points may change the gradient by up to a quarter, or by 0.04 × 10²¹ V/m² where it is small.", "Where the asymmetry is near 1, Vzz's sign and axis say little."]}, "run_times": {"this_property": ["r²SCAN single point with electric field gradients, 2 runs (24 atoms, spin-polarised): 60 s (270 k-points) and 1.8 min (576 k-points) on 16 vCPUs (Intel Xeon)."]}}